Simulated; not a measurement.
{"material": "amorphous SiO₂/largely crystalline HfO₂ with an oxide layer of 75% U and 25% Yb", "family": "dipole layers between amorphous silica and largely crystalline hafnia", "design": {"dopant": "U", "codopant": "Yb", "share": 25}, "added_cations_1e14_per_cm2": {"U": 5.44, "Yb": 1.81}, "method": "Learned potentials made this structure. NEP89 quenched the two films, and PET-MAD relaxed them, and then, with every mass set to 25 u, melted the middle of the stack at 5000 K, held it at 3200 K for 4.5 ps, cooled it to 1400 K in 9 ps and then to 100 K, and relaxed it. r²SCAN in VASP at 420 eV (PAW, Γ point, dipole correction) then relaxed it for up to 12 steps, towards 0.12 eV/Å. Atoms tagged 0 stayed where the potentials put them, and those tagged 2 moved as one body. A threshold shift is the vacuum step of a blank, which is the same stack with a layer of HfO₂, less this stack's. The learned potential is poor for open 4f shells, so it melted Lu in place of Yb, and only the DFT relaxation tells the two apart. There Yb is trivalent, with its 4f electrons held in the core, so their levels are left out of the gap. Our DFT code has no PAW file of Eu, Gd or Yb with 4f in the core, so VASP calculated these cells. The undoped ones are our DFT code's.", "check_against_measurements": "This method missed its check: for six elements, differences between mean shifts were 0.32 V off, where 0.25 was allowed and predicting no change gives 0.44. That supports a large change's direction, and not its size. The other quantities are unchecked. No measured shift was compared for U. No measured shift was compared for Yb.", "limits": "There is no silicon channel, gate metal or fixed charge, and the layer was put at the interface by hand. The potentials have no explicit long-range electrostatics. PET-MAD's energies favour large dipoles more than r²SCAN's do, so it probably exaggerates differences between layers. The slab's free faces can set its gap. The melt's height is fixed by an assumed volume for each oxide, which the added thickness mostly repeats.", "note": "This is one small glass. Its step scatters from glass to glass by 0.6 to 1.2 V, depending on the layer, so only the mean of many is a prediction. A state's shares are of its weight inside VASP's PAW spheres, and another division would give other shares.", "zero_of_the_shifts": "The blank only adds HfO₂ to HfO₂, which should shift nothing, yet its vacuum step lies 0.26 ± 0.05 V from that of the stack with no layer, for an unknown cause. So the zero of these shifts is unsure by about that much, and those from the blank were mostly more negative than the measured ones. This layer's mean shift is negative from the blank and positive from the stack with no layer, so the calculation doesn't show which way it moves a threshold.", "threshold_shift_of_all_cells_V": {"mean": -0.079, "standard_error": 0.065, "cells": 127, "mean_from_the_stack_with_no_layer": 0.186}, "r2SCAN": {"vacuum_step_hafnia_less_silica_eV": -0.857, "slab_gap_eV": 0.361, "highest_filled_state_shares": {"Si": 0.0, "O": 0.93, "Hf": 0.07, "U": 0.0, "Yb": 0.0}, "lowest_empty_state_shares": {"Si": 0.0, "O": 0.01, "Hf": 0.0, "U": 0.99, "Yb": 0.0}, "threshold_shift_V": -0.837, "largest_force_left_eV_per_angstrom": 0.364, "dopants": {"U": {"effective_coordination_number": 4.09, "oxygen_bond_angstrom": 1.988, "share_of_its_oxygens_on_Si": 0.26, "share_of_its_oxygens_on_Hf": 0.44}, "Yb": {"effective_coordination_number": 5.42, "oxygen_bond_angstrom": 2.208, "share_of_its_oxygens_on_Si": 0.25, "share_of_its_oxygens_on_Hf": 0.5}}, "Si_O_Si_bridges": 41, "oxygens_on_one_Si": 14, "O_O_bonds": 0}, "structure_from_the_learned_potentials": {"cell_angstrom": [10.5, 10.5, 30.0], "elements": "Si O O O O O Si O O O O O Si Si O Si O O O Si O O O Si O Si Si Si O O Si Si O Si Si Si O O O Si Si O Si O O Si O O O O O Si O Si O O O O Si O Si O Si O O O O O O O O O O O O O O O Hf Hf O O O O O Hf Hf Hf Hf O O O O O O O Hf O Hf Hf O Hf O Hf Hf O O O O O Hf O O O O O O Hf O O O Hf O O Hf Hf O Hf O O Hf O Hf Hf O Hf O O O O O O Hf Hf O O O O O O O O O O O U O U O U Yb O O O O U O O U O U O Yb", "tags": "11011111001111111000010010000111011000100000100000101010101000101110011111122212122121211121221121222221222111211212211212111112221221221112221111111111111111111111111111111", "positions_angstrom": [[0.242, 1.326, 11.425], [10.149, 2.418, 12.438], [5.498, 1.942, 7.647], [5.022, 10.055, 11.012], [2.844, 3.409, 10.737], [3.585, 8.135, 9.637], [2.569, 6.95, 9.239], [1.986, 4.666, 12.73], [8.62, 5.064, 6.547], [3.021, 6.167, 7.853], [1.838, 1.152, 11.707], [4.489, 5.113, 11.885], [4.958, 8.613, 10.379], [5.538, 6.26, 12.376], [5.361, 6.469, 13.959], [10.253, 10.404, 16.827], [6.964, 5.832, 11.705], [2.45, 4.68, 5.644], [6.457, 4.384, 7.876], [3.416, 8.642, 6.108], [3.221, 0.674, 7.287], [8.145, 5.869, 9.161], [1.993, 8.897, 6.904], [6.089, 3.212, 6.824], [3.691, 1.826, 21.304], [8.752, 9.887, 7.169], [2.376, 6.126, 6.338], [6.188, 8.374, 7.659], [5.011, 3.895, 5.821], [3.762, 1.4, 9.711], [2.97, 4.823, 11.467], [3.248, 1.909, 11.173], [9.232, 0.253, 5.87], [8.302, 5.982, 10.781], [1.176, 7.992, 14.632], [0.744, 7.982, 7.43], [3.233, 3.182, 7.639], [9.786, 8.64, 7.341], [1.093, 7.592, 8.964], [7.53, 5.58, 7.663], [8.826, 3.444, 6.448], [0.48, 1.343, 7.487], [0.002, 1.269, 5.927], [3.533, 9.895, 5.078], [8.962, 7.437, 11.163], [3.462, 3.5, 6.04], [7.404, 2.807, 5.977], [4.726, 8.61, 7.041], [8.807, 0.345, 8.488], [3.287, 2.171, 5.133], [6.34, 1.494, 14.65], [3.953, 1.818, 8.188], [10.451, 1.885, 9.961], [2.821, 0.724, 5.68], [2.705, 7.836, 15.1], [9.991, 2.781, 5.52], [3.603, 1.682, 16.391], [9.069, 2.975, 7.99], [0.967, 5.334, 13.762], [6.768, 6.92, 7.241], [9.789, 1.638, 8.547], [0.836, 6.633, 6.5], [9.247, 3.777, 12.566], [7.237, 9.408, 6.995], [4.195, 1.793, 12.446], [2.412, 5.946, 10.468], [8.54, 2.861, 15.843], [3.229, 7.18, 5.427], [1.272, 0.677, 5.166], [9.233, 4.699, 11.228], [10.266, 1.283, 17.722], [6.139, 8.452, 9.263], [7.426, 5.602, 17.559], [7.78, 3.325, 13.02], [6.122, 4.324, 20.088], [10.124, 5.36, 24.873], [2.067, 5.366, 24.912], [7.635, 3.618, 23.104], [2.387, 0.335, 20.716], [0.919, 0.111, 24.493], [1.867, 3.896, 17.492], [10.161, 3.61, 22.916], [2.068, 8.86, 24.913], [7.639, 10.074, 13.256], [4.868, 5.372, 24.854], [7.192, 10.203, 15.442], [3.499, 8.865, 23.378], [9.835, 5.435, 19.801], [7.114, 7.201, 20.755], [3.015, 8.828, 21.182], [4.87, 1.871, 24.856], [0.605, 10.183, 19.976], [10.161, 7.112, 22.916], [4.91, 7.117, 22.896], [4.293, 3.859, 14.752], [8.443, 5.635, 21.22], [8.752, 5.368, 23.4], [5.863, 3.296, 17.005], [8.751, 1.868, 23.4], [0.919, 7.113, 24.495], [7.637, 7.12, 23.105], [6.16, 0.12, 24.488], [4.869, 8.869, 24.852], [4.615, 7.616, 15.519], [0.92, 3.612, 24.495], [2.381, 0.112, 23.094], [4.909, 3.615, 22.9], [4.073, 3.353, 18.762], [5.957, 1.482, 19.743], [2.991, 7.095, 19.131], [6.161, 3.619, 24.487], [0.977, 5.103, 20.698], [8.371, 8.852, 21.304], [7.309, 5.37, 24.917], [8.445, 0.118, 19.395], [2.383, 3.615, 23.098], [10.124, 8.868, 24.872], [9.964, 1.664, 19.861], [3.555, 5.342, 21.275], [2.07, 1.861, 24.912], [9.648, 3.509, 19.042], [6.161, 7.12, 24.485], [10.017, 5.601, 17.51], [5.168, 7.659, 11.667], [7.15, 0.225, 20.855], [5.715, 5.059, 18.275], [1.198, 1.956, 20.639], [3.5, 1.864, 23.381], [7.311, 1.871, 24.922], [7.633, 0.121, 23.106], [4.381, 8.469, 19.194], [7.308, 8.871, 24.918], [3.499, 5.367, 23.38], [2.075, 6.791, 20.793], [2.38, 7.115, 23.093], [8.751, 8.87, 23.399], [5.988, 9.054, 20.464], [10.028, 10.358, 11.592], [6.312, 0.397, 17.152], [4.908, 0.118, 22.899], [10.128, 1.862, 24.869], [10.159, 0.108, 22.913], [9.649, 8.917, 19.642], [4.455, 3.644, 20.81], [1.174, 2.302, 15.168], [8.537, 1.733, 21.309], [7.506, 8.227, 16.309], [1.55, 5.091, 15.24], [9.177, 10.483, 15.616], [8.394, 7.271, 19.184], [0.334, 7.352, 19.944], [10.006, 4.645, 13.724], [0.872, 6.925, 13.397], [0.057, 7.564, 15.734], [8.623, 7.621, 13.899], [4.927, 1.528, 18.009], [5.607, 9.197, 14.692], [9.251, 8.853, 12.732], [1.284, 10.284, 16.258], [3.174, 4.042, 16.199], [5.423, 0.105, 12.931], [9.834, 9.059, 17.655], [7.464, 5.188, 15.097], [3.419, 10.201, 13.976], [4.733, 8.524, 17.286], [2.15, 0.811, 14.634], [4.43, 5.765, 16.758], [0.765, 9.394, 13.871], [6.868, 3.443, 14.948], [5.659, 6.795, 19.41], [8.806, 6.919, 16.747], [3.619, 0.043, 19.085], [10.237, 3.33, 16.961]]}, "structure_after_r2SCAN": {"cell_angstrom": [10.5, 10.5, 30.0], "elements": "Si O O O O O Si O O O O O Si Si O Si O O O Si O O O Si O Si Si Si O O Si Si O Si Si Si O O O Si Si O Si O O Si O O O O O Si O Si O O O O Si O Si O Si O O O O O O O O O O O O O O O Hf Hf O O O O O Hf Hf Hf Hf O O O O O O O Hf O Hf Hf O Hf O Hf Hf O O O O O Hf O O O O O O Hf O O O Hf O O Hf Hf O Hf O O Hf O Hf Hf O Hf O O O O O O Hf Hf O O O O O O O O O O O U O U O U Yb O O O O U O O U O U O Yb", "tags": "11011111001111111000010010000111011000100000100000101010101000101110011111122212122121211121221121222221222111211212211212111112221221221112221111111111111111111111111111111", "positions_angstrom": [[0.262, 1.331, 11.406], [10.173, 2.404, 12.43], [5.498, 1.942, 7.647], [5.012, 10.08, 10.983], [3.085, 3.369, 10.73], [3.602, 8.062, 9.721], [2.566, 6.916, 9.25], [2.039, 4.503, 12.672], [8.62, 5.064, 6.547], [3.021, 6.167, 7.853], [1.856, 1.156, 11.676], [4.513, 5.226, 11.881], [4.977, 8.612, 10.394], [5.627, 6.298, 12.378], [5.535, 6.44, 13.971], [10.433, 10.381, 16.648], [7.014, 5.847, 11.651], [2.45, 4.68, 5.644], [6.457, 4.384, 7.876], [3.416, 8.642, 6.108], [3.221, 0.674, 7.287], [8.18, 5.881, 9.151], [1.993, 8.897, 6.904], [6.089, 3.212, 6.824], [3.92, 1.758, 21.182], [8.752, 9.887, 7.169], [2.376, 6.126, 6.338], [6.188, 8.374, 7.659], [5.011, 3.895, 5.821], [3.778, 1.336, 9.702], [3.038, 4.794, 11.441], [3.305, 1.838, 11.175], [9.232, 0.253, 5.87], [8.37, 5.988, 10.761], [1.386, 7.907, 14.543], [0.744, 7.982, 7.43], [3.233, 3.182, 7.639], [9.786, 8.64, 7.341], [1.108, 7.593, 8.966], [7.53, 5.58, 7.663], [8.826, 3.444, 6.448], [0.48, 1.343, 7.487], [0.002, 1.269, 5.927], [3.533, 9.895, 5.078], [9.061, 7.421, 11.2], [3.462, 3.5, 6.04], [7.404, 2.807, 5.977], [4.726, 8.61, 7.041], [8.807, 0.345, 8.488], [3.287, 2.171, 5.133], [6.466, 1.399, 14.55], [3.953, 1.818, 8.188], [10.46, 1.899, 9.955], [2.821, 0.724, 5.68], [2.897, 7.752, 15.057], [9.991, 2.781, 5.52], [3.776, 1.618, 16.216], [9.069, 2.975, 7.99], [1.102, 5.236, 13.737], [6.768, 6.92, 7.241], [9.789, 1.638, 8.547], [0.836, 6.633, 6.5], [9.321, 3.79, 12.556], [7.237, 9.408, 6.995], [4.122, 1.651, 12.56], [2.384, 5.86, 10.439], [8.622, 2.758, 15.784], [3.229, 7.18, 5.427], [1.272, 0.677, 5.166], [9.309, 4.719, 11.226], [10.453, 1.254, 17.54], [6.142, 8.447, 9.267], [7.623, 5.586, 17.489], [7.835, 3.352, 12.986], [6.296, 4.186, 19.915], [10.414, 5.314, 24.74], [2.357, 5.32, 24.779], [7.925, 3.572, 22.971], [2.594, 0.29, 20.64], [1.209, 0.064, 24.36], [2.004, 3.74, 17.429], [10.451, 3.564, 22.782], [2.358, 8.813, 24.779], [7.76, 9.975, 13.204], [5.158, 5.326, 24.721], [7.332, 10.165, 15.42], [3.789, 8.818, 23.245], [10.092, 5.392, 19.674], [7.412, 7.196, 20.674], [3.283, 8.781, 21.056], [5.16, 1.825, 24.723], [0.88, 10.148, 19.784], [10.451, 7.066, 22.783], [5.2, 7.07, 22.762], [4.437, 3.824, 14.673], [8.691, 5.605, 21.068], [9.042, 5.322, 23.267], [6.006, 3.26, 16.934], [9.041, 1.822, 23.267], [1.209, 7.066, 24.362], [7.927, 7.074, 22.972], [6.45, 0.074, 24.354], [5.158, 8.823, 24.719], [4.78, 7.552, 15.532], [1.21, 3.565, 24.362], [2.671, 0.066, 22.961], [5.198, 3.569, 22.766], [4.211, 3.183, 18.67], [6.183, 1.375, 19.652], [3.266, 6.998, 19.083], [6.451, 3.573, 24.354], [1.213, 5.05, 20.583], [8.68, 8.812, 21.172], [7.598, 5.323, 24.784], [8.702, 0.06, 19.271], [2.673, 3.569, 22.964], [10.414, 8.822, 24.739], [10.203, 1.615, 19.716], [3.796, 5.282, 21.155], [2.36, 1.815, 24.779], [9.898, 3.461, 18.915], [6.451, 7.073, 24.351], [10.217, 5.568, 17.415], [5.287, 7.75, 11.741], [7.436, 0.168, 20.753], [5.917, 5.079, 18.213], [1.415, 1.897, 20.542], [3.79, 1.818, 23.247], [7.601, 1.825, 24.789], [7.923, 0.075, 22.973], [4.616, 8.407, 19.198], [7.598, 8.825, 24.785], [3.789, 5.321, 23.247], [2.29, 6.725, 20.712], [2.67, 7.069, 22.96], [9.041, 8.824, 23.265], [6.271, 9.005, 20.384], [10.065, 10.361, 11.58], [6.525, 0.362, 17.107], [5.198, 0.072, 22.766], [10.418, 1.815, 24.735], [10.449, 0.062, 22.78], [9.929, 8.883, 19.499], [4.66, 3.572, 20.739], [1.458, 2.336, 14.999], [8.804, 1.679, 21.171], [7.678, 8.226, 16.304], [1.71, 5.002, 15.209], [9.344, 10.391, 15.435], [8.642, 7.27, 19.022], [0.587, 7.298, 19.801], [10.108, 4.613, 13.732], [1.079, 6.816, 13.336], [0.252, 7.484, 15.639], [8.772, 7.591, 13.898], [5.102, 1.453, 17.95], [5.781, 9.14, 14.694], [9.41, 8.85, 12.744], [1.46, 10.313, 16.019], [3.333, 3.945, 16.158], [5.534, -0.013, 12.924], [10.081, 9.032, 17.5], [7.642, 5.107, 15.073], [3.585, 10.022, 13.977], [4.93, 8.454, 17.271], [2.423, 0.822, 14.481], [4.581, 5.673, 16.698], [0.961, 9.286, 13.738], [6.956, 3.381, 14.902], [5.931, 6.747, 19.377], [9.002, 6.914, 16.689], [3.857, -0.014, 18.998], [10.377, 3.32, 16.831]]}, "run_times": ["melt and quench of 2 cells with the learned potential PET-MAD, 64 runs (173 atoms): 2,969 to 5,810 s each on 4 vCPUs (AMD EPYC, Intel Xeon).", "r²SCAN relaxation in VASP, 127 runs (173 atoms): 1,730 to 6,597 s each on 16 vCPUs (AMD EPYC, Intel Xeon).", "HSE06 single point in VASP, 4 runs (173 atoms): 1,782 to 3,195 s each on 16 vCPUs (AMD EPYC, Intel Xeon).", "r²SCAN relaxation in VASP, with no result as it passed its time limit: 24,004 s on 16 vCPUs (Intel Xeon)."]}